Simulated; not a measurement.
{"material": "amorphous SiO₂/largely crystalline HfO₂ with an oxide layer of 75% Be and 25% Ca", "family": "dipole layers between amorphous silica and largely crystalline hafnia", "design": {"dopant": "Be", "codopant": "Ca", "share": 25}, "added_cations_1e14_per_cm2": {"Be": 5.44, "Ca": 1.81}, "method": "Learned potentials made this structure. NEP89 quenched the two films, and PET-MAD relaxed them, and then, with every mass set to 25 u, melted the middle of the stack at 5000 K, held it at 3200 K for 4.5 ps, cooled it to 1400 K in 9 ps and then to 100 K, and relaxed it. r²SCAN at 500 eV (PAW, Γ point, dipole correction) then relaxed it for up to 12 steps, towards 0.12 eV/Å. Atoms tagged 0 stayed where the potentials put them, and those tagged 2 moved as one body. The undoped stacks' and crystalline oxides' values were calculated beforehand in the DFT code, with the same PAW files. A threshold shift is the vacuum step of a blank, which is the same stack with a layer of HfO₂, less this stack's.", "check_against_measurements": "This method missed its check: for six elements, differences between mean shifts were 0.32 V off, where 0.25 was allowed and predicting no change gives 0.44. That supports a large change's direction, and not its size. The other quantities are unchecked. No measured shift was compared for Be. No measured shift was compared for Ca.", "limits": "There is no silicon channel, gate metal or fixed charge, and the layer was put at the interface by hand. The potentials have no explicit long-range electrostatics. PET-MAD's energies favour large dipoles more than r²SCAN's do, so it probably exaggerates differences between layers. The slab's free faces can set its gap. The melt's height is fixed by an assumed volume for each oxide, which the added thickness mostly repeats.", "note": "This is one small glass. Its step scatters from glass to glass by 0.6 to 1.2 V, depending on the layer, so only the mean of many is a prediction. A state's shares are as the DFT code divides it among the atoms, and another division would give other shares.", "zero_of_the_shifts": "The blank only adds HfO₂ to HfO₂, which should shift nothing, yet its vacuum step lies 0.26 ± 0.05 V from that of the stack with no layer, for an unknown cause. So the zero of these shifts is unsure by about that much, and those from the blank were mostly more negative than the measured ones. This layer's mean shift is negative from the blank and positive from the stack with no layer, so the calculation doesn't show which way it moves a threshold.", "threshold_shift_of_all_cells_V": {"mean": -0.222, "standard_error": 0.069, "cells": 128, "mean_from_the_stack_with_no_layer": 0.042}, "r2SCAN": {"vacuum_step_hafnia_less_silica_eV": -0.661, "slab_gap_eV": 4.121, "highest_filled_state_shares": {"O": 0.96, "Si": 0.0, "Hf": 0.04, "Be": 0.0, "Ca": 0.0}, "lowest_empty_state_shares": {"O": 0.52, "Si": 0.06, "Hf": 0.4, "Be": 0.01, "Ca": 0.01}, "threshold_shift_V": -0.704, "largest_force_left_eV_per_angstrom": 0.099, "dopants": {"Be": {"effective_coordination_number": 3.22, "oxygen_bond_angstrom": 1.576, "share_of_its_oxygens_on_Si": 0.74, "share_of_its_oxygens_on_Hf": 0.42}, "Ca": {"effective_coordination_number": 5.26, "oxygen_bond_angstrom": 2.343, "share_of_its_oxygens_on_Si": 1.0, "share_of_its_oxygens_on_Hf": 0.22}}, "Si_O_Si_bridges": 36, "oxygens_on_one_Si": 24, "O_O_bonds": 0}, "structure_from_the_learned_potentials": {"cell_angstrom": [10.5, 10.5, 28.0], "elements": "O O O O O Si Si O Si Si Si Si O O O O O O Si O O O Si O Si Si O Si Si O O O O O O Si O O O O Si O O O O Si Si Si O O O Si Si Si O O O O O O O Si O O O Si O O Si Si O O Hf O O O Hf Hf O O O O Hf O O Hf O O Hf O Hf O O O Hf O O O O O Hf Hf O O O O O O O Hf O O O O O O O Hf Hf Hf Hf O O O O O Hf O O Hf Hf O O Hf Hf O O Hf Hf O Hf Hf O O Be Be O Ca Be O O O O O Be O O Be Ca Be", "tags": "0001110111010010110000111011001110100011000101001010110000100111100011111221121121211121112222111222211222222112111211222111222222121121121112211111111111111111", "positions_angstrom": [[0.65, 7.372, 8.741], [7.923, 1.244, 8.97], [8.606, 9.774, 5.957], [0.502, 4.902, 10.373], [0.608, 9.516, 10.632], [6.407, 6.833, 9.982], [7.054, 9.508, 6.399], [7.44, 6.622, 11.14], [7.874, 2.9, 9.355], [4.01, 4.293, 13.396], [3.577, 5.791, 7.332], [3.43, 7.093, 14.427], [9.646, 9.429, 8.264], [1.666, 3.479, 5.405], [5.576, 8.257, 10.126], [0.365, 2.667, 7.503], [0.342, 3.15, 12.34], [10.318, 4.48, 14.75], [6.63, 6.561, 7.135], [2.725, 1.775, 7.026], [2.504, 6.864, 6.732], [7.392, 6.573, 8.579], [8.301, 8.922, 12.515], [6.727, 8.616, 12.832], [6.479, 7.581, 14.093], [6.426, 0.661, 8.707], [5.525, 0.404, 10.0], [9.946, 4.119, 11.415], [10.016, 9.482, 6.696], [9.395, 3.806, 5.632], [9.054, 3.178, 10.452], [9.29, 5.243, 12.36], [3.246, 9.507, 10.048], [0.58, 0.2, 6.513], [4.616, 9.994, 12.153], [1.262, 1.297, 7.516], [8.175, 3.65, 7.945], [7.003, 2.709, 5.706], [6.5, 3.389, 10.02], [5.132, 5.766, 10.188], [0.353, 3.848, 6.356], [1.536, 0.612, 8.945], [5.041, 6.431, 7.423], [2.024, 1.009, 11.486], [3.737, 4.37, 6.586], [1.753, 0.778, 15.284], [5.783, 1.675, 6.015], [3.136, 2.977, 6.021], [4.862, 8.079, 14.366], [4.432, 2.27, 5.288], [9.121, 7.601, 12.964], [7.929, 3.869, 6.358], [0.9, 6.49, 10.155], [1.938, 10.418, 10.332], [6.676, 9.743, 7.972], [6.801, 7.912, 6.23], [5.627, 1.62, 7.649], [6.175, 0.134, 5.573], [4.869, 3.652, 14.603], [0.434, 5.36, 6.973], [0.163, 8.031, 6.28], [9.827, 8.859, 9.87], [7.088, 6.113, 14.055], [2.461, 3.858, 13.407], [8.265, 8.826, 17.73], [0.928, 6.899, 7.186], [2.892, 5.455, 8.763], [7.207, 5.324, 6.248], [4.775, 9.593, 10.59], [8.12, 0.663, 14.72], [2.332, 6.703, 10.831], [3.286, 0.569, 14.725], [10.092, 7.807, 17.473], [1.614, 0.108, 20.699], [10.358, 8.213, 22.71], [6.858, 6.585, 19.033], [5.806, 3.55, 16.321], [3.362, 1.525, 21.183], [10.315, 9.348, 18.809], [7.672, 3.633, 15.77], [6.863, 0.155, 22.654], [4.506, 3.87, 11.883], [10.36, 6.773, 21.186], [3.411, 1.481, 19.031], [5.039, 1.671, 17.094], [8.594, 5.021, 18.529], [5.11, 7.888, 20.896], [4.019, 5.922, 13.502], [8.762, 0.201, 18.502], [3.273, 6.752, 15.974], [5.111, 9.361, 22.284], [8.622, 5.359, 20.7], [3.361, 0.156, 22.656], [8.608, 7.885, 20.898], [4.851, 10.175, 14.028], [3.606, 6.564, 19.001], [7.22, 8.283, 15.331], [6.857, 8.214, 22.712], [5.11, 2.639, 20.892], [6.862, 5.404, 22.655], [5.111, 4.111, 22.283], [3.379, 7.878, 17.608], [1.796, 0.883, 16.882], [10.364, 5.404, 22.659], [3.361, 5.406, 22.657], [3.362, 8.215, 22.71], [8.622, 0.108, 20.7], [1.613, 5.358, 20.7], [10.363, 0.153, 22.657], [9.51, 2.93, 15.829], [10.372, 1.29, 19.027], [8.611, 2.636, 20.897], [3.333, 9.498, 18.86], [10.108, 6.482, 18.922], [6.5, 0.565, 14.636], [1.61, 7.886, 20.899], [10.379, 7.54, 15.354], [9.126, 6.125, 14.544], [3.359, 6.776, 21.185], [6.858, 6.775, 21.186], [1.611, 9.361, 22.285], [2.227, 7.996, 13.943], [9.657, 3.649, 17.679], [1.531, 8.552, 17.293], [5.116, 0.112, 20.699], [10.363, 2.964, 22.707], [8.611, 9.36, 22.285], [6.859, 2.965, 22.709], [1.614, 2.636, 20.896], [1.613, 4.11, 22.284], [6.828, 7.523, 17.151], [3.363, 2.964, 22.709], [5.262, 8.873, 17.398], [5.183, 5.205, 18.675], [6.86, 1.526, 21.184], [8.588, 6.263, 16.758], [4.087, 3.885, 17.681], [8.614, 4.11, 22.284], [1.515, 10.416, 18.602], [6.896, 0.845, 19.0], [5.026, 0.179, 18.531], [10.362, 1.523, 21.183], [5.112, 5.361, 20.698], [0.954, 2.143, 14.783], [5.514, 4.275, 10.754], [3.518, 6.097, 10.017], [8.83, 1.953, 14.08], [2.376, 3.182, 11.172], [0.981, 8.513, 14.693], [9.958, 7.273, 10.608], [8.722, 10.082, 13.57], [5.721, 5.811, 16.776], [8.609, 9.349, 10.946], [0.84, 10.078, 14.678], [3.858, 2.408, 17.883], [8.696, 0.793, 16.306], [6.791, 3.977, 18.401], [8.857, 6.594, 11.675], [0.059, 0.906, 12.804], [1.006, 3.529, 13.852]]}, "structure_after_r2SCAN": {"cell_angstrom": [10.5, 10.5, 28.0], "elements": "O O O O O Si Si O Si Si Si Si O O O O O O Si O O O Si O Si Si O Si Si O O O O O O Si O O O O Si O O O O Si Si Si O O O Si Si Si O O O O O O O Si O O O Si O O Si Si O O Hf O O O Hf Hf O O O O Hf O O Hf O O Hf O Hf O O O Hf O O O O O Hf Hf O O O O O O O Hf O O O O O O O Hf Hf Hf Hf O O O O O Hf O O Hf Hf O O Hf Hf O O Hf Hf O Hf Hf O O Be Be O Ca Be O O O O O Be O O Be Ca Be", "tags": "0001110111010010110000111011001110100011000101001010110000100111100011111221121121211121112222111222211222222112111211222111222222121121121112211111111111111111", "positions_angstrom": [[0.65, 7.372, 8.741], [7.923, 1.244, 8.97], [8.606, 9.774, 5.957], [0.553, 4.86, 10.297], [0.66, 9.448, 10.594], [6.423, 6.804, 9.971], [7.054, 9.508, 6.399], [7.449, 6.551, 11.122], [7.908, 2.884, 9.344], [4.114, 4.235, 13.273], [3.577, 5.791, 7.332], [3.541, 7.007, 14.268], [9.646, 9.429, 8.264], [1.666, 3.479, 5.405], [5.615, 8.231, 10.074], [0.365, 2.667, 7.503], [0.455, 3.092, 12.23], [10.493, 4.411, 14.61], [6.63, 6.561, 7.135], [2.725, 1.775, 7.026], [2.504, 6.864, 6.732], [7.392, 6.573, 8.579], [8.369, 8.87, 12.435], [6.787, 8.601, 12.749], [6.581, 7.503, 13.979], [6.426, 0.661, 8.707], [5.523, 0.391, 9.992], [10.024, 4.058, 11.347], [10.016, 9.482, 6.696], [9.395, 3.806, 5.632], [9.122, 3.122, 10.398], [9.35, 5.169, 12.288], [3.283, 9.451, 9.912], [0.58, 0.2, 6.513], [4.607, 9.873, 12.082], [1.262, 1.297, 7.516], [8.175, 3.65, 7.945], [7.003, 2.709, 5.706], [6.547, 3.379, 10.0], [5.144, 5.746, 10.155], [0.353, 3.848, 6.356], [1.536, 0.612, 8.945], [5.041, 6.431, 7.423], [2.127, 0.914, 11.447], [3.737, 4.37, 6.586], [1.899, 0.693, 15.114], [5.783, 1.675, 6.015], [3.136, 2.977, 6.021], [4.97, 7.991, 14.28], [4.432, 2.27, 5.288], [9.152, 7.536, 12.889], [7.929, 3.869, 6.358], [0.927, 6.452, 10.143], [1.986, 10.347, 10.281], [6.676, 9.743, 7.972], [6.801, 7.912, 6.23], [5.627, 1.62, 7.649], [6.175, 0.134, 5.573], [5.022, 3.598, 14.436], [0.434, 5.36, 6.973], [0.163, 8.031, 6.28], [9.874, 8.793, 9.828], [7.17, 6.031, 13.934], [2.569, 3.813, 13.315], [8.478, 8.727, 17.544], [0.928, 6.899, 7.186], [2.892, 5.455, 8.763], [7.207, 5.324, 6.248], [4.788, 9.545, 10.52], [8.241, 0.63, 14.564], [2.35, 6.693, 10.826], [3.434, 0.495, 14.558], [10.306, 7.697, 17.298], [1.842, -0.034, 20.495], [10.586, 8.071, 22.505], [7.079, 6.455, 18.846], [6.016, 3.458, 16.124], [3.59, 1.382, 20.979], [10.53, 9.224, 18.629], [7.88, 3.664, 15.548], [7.091, 0.013, 22.45], [4.552, 3.784, 11.758], [10.588, 6.631, 20.982], [3.646, 1.365, 18.823], [5.266, 1.557, 16.878], [8.792, 4.91, 18.349], [5.338, 7.746, 20.692], [4.145, 5.866, 13.31], [8.977, 0.083, 18.326], [3.365, 6.603, 15.796], [5.339, 9.219, 22.08], [8.85, 5.217, 20.496], [3.589, 0.013, 22.451], [8.836, 7.743, 20.694], [5.004, 10.082, 13.919], [3.814, 6.452, 18.802], [7.37, 8.214, 15.182], [7.085, 8.072, 22.508], [5.338, 2.497, 20.688], [7.09, 5.262, 22.451], [5.339, 3.968, 22.079], [3.591, 7.763, 17.41], [1.994, 0.802, 16.705], [10.592, 5.262, 22.455], [3.589, 5.264, 22.453], [3.59, 8.073, 22.506], [8.85, -0.034, 20.496], [1.841, 5.216, 20.496], [10.591, 0.011, 22.453], [9.678, 2.857, 15.66], [10.593, 1.161, 18.825], [8.839, 2.494, 20.693], [3.552, 9.379, 18.657], [10.327, 6.352, 18.719], [6.625, 0.569, 14.458], [1.838, 7.744, 20.695], [10.529, 7.442, 15.181], [9.225, 6.018, 14.446], [3.587, 6.633, 20.98], [7.086, 6.633, 20.982], [1.839, 9.218, 22.081], [2.35, 7.914, 13.767], [9.836, 3.522, 17.517], [1.745, 8.451, 17.106], [5.344, -0.03, 20.495], [10.591, 2.822, 22.503], [8.839, 9.217, 22.081], [7.087, 2.823, 22.504], [1.842, 2.494, 20.691], [1.841, 3.968, 22.08], [7.025, 7.436, 17.005], [3.591, 2.822, 22.505], [5.463, 8.776, 17.2], [5.365, 5.085, 18.475], [7.088, 1.384, 20.98], [8.761, 6.168, 16.591], [4.298, 3.759, 17.48], [8.842, 3.968, 22.08], [1.733, 10.291, 18.404], [7.111, 0.733, 18.813], [5.243, 0.071, 18.333], [10.59, 1.381, 20.979], [5.34, 5.218, 20.494], [1.088, 2.051, 14.619], [5.55, 4.263, 10.685], [3.535, 6.083, 10.023], [8.957, 1.909, 13.908], [2.462, 3.086, 11.097], [1.108, 8.426, 14.518], [9.978, 7.207, 10.586], [8.84, 10.026, 13.46], [5.868, 5.764, 16.603], [8.65, 9.292, 10.867], [0.977, 9.994, 14.526], [4.076, 2.276, 17.655], [8.83, 0.746, 16.133], [6.988, 3.879, 18.15], [8.875, 6.521, 11.633], [0.153, 0.838, 12.688], [1.125, 3.47, 13.745]]}, "run_times": ["melt and quench of 2 cells with the learned potential PET-MAD, 64 runs (160 atoms): 3,147 to 11,234 s each on 4 vCPUs (AMD EPYC, Intel Xeon).", "r²SCAN relaxation, 128 runs (160 atoms): 100 to 1,109 s each on 16 vCPUs (AMD EPYC, Intel Xeon).", "HSE06 single point, 4 runs (160 atoms): 388 to 697 s each on 16 vCPUs (AMD EPYC, Intel Xeon)."]}